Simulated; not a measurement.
{"formula": "Au2SnS3", "space_group": "Cmc2_1", "property": "piezoelectric response", "method": {"name": "r²SCAN+rVV10, from the Berry phases and stresses of strained cells, the Born charges and the vibrations at Γ, at 0 K, with the response to a field in r²SCAN", "program": "dft", "known_error": "In our tests of r²SCAN on three crystals like wurtzite, d₃₃ was 2 to 20% from the measured one, and a soft crystal's coefficients, or those whose electrons' and atoms' parts largely cancel, can be much further off."}, "notes": ["The coefficients are the independent ones of one domain, in Voigt's notation, with x along a and y in the plane of a and b. e is for a held strain, and d for a free crystal. Both change sign in the inverted crystal.", "The values leave out spin–orbit coupling.", "The remaining notes are on the crystal's structure and ground state.", "The gap in r²SCAN+rVV10 is typically 20 to 30% too narrow, by our tests."], "caution": "The crystal's structure or ground state is in some doubt; see the notes after the results.", "structure": {"cell": {"a": 11.494, "b": 8.135, "c": 6.391}, "sites": [["Au", "8b", 0.1495, 0.0057, 0], ["Sn", "4a", 0, 0.3532, 0.3381], ["S", "4a", 0, 0.3658, 0.7202], ["S", "8b", 0.1757, 0.2013, 0.2564]], "relaxed_in": "r²SCAN+rVV10", "starting_structure": "a calculated one from the Alexandria database"}, "values": {"largest_longitudinal_e_C_per_m2": 0.15, "largest_longitudinal_d_pC_per_N": 9.9, "largest_shear_d_pC_per_N": 14.6, "size_of_hydrostatic_d_pC_per_N": 1.5, "largest_longitudinal_g_mV_m_per_N": 124, "largest_thickness_coupling_k2_percent": 0.7, "largest_shear_thickness_coupling_k2_percent": 1.8, "largest_clamped_film_e31f_C_per_m2": 0.19, "largest_harvesting_figure_GPa": 0.45, "e_C_per_m2": {"e15": -0.03, "e24": -0.08, "e31": 0.01, "e32": -0.08, "e33": 0.15}, "d_pC_per_N": {"d15": -4.4, "d24": -3.3, "d31": -0.3, "d32": -8.2, "d33": 9.9}, "elastic_constants_GPa": {"C11": 21.2, "C12": 17.7, "C13": 15.7, "C22": 45.7, "C23": 30.5, "C33": 40.3, "C44": 25.5, "C55": 7.6, "C66": 7.4}}, "ground_state": {"method": "r²SCAN+rVV10", "program": "dft", "energy_above_hull_meV_per_atom": 94, "magnetic_order": "none"}, "notes_on_the_results": {"notes": ["The longitudinal e is largest in size along c, at +0.15 C/m². Of that, −0.25 comes from the electrons with the atoms held, and +0.40 from the atoms' shifts, which follow the vibration at 344 cm⁻¹ (91% S, by kinetic energy).", "A plate's most nearly longitudinal thickness vibration has a coupling k² of up to 0.7%, with the plate's normal along c. Along it, the static permittivity with the cell held is 8.8, and the stiffness against stretching is 40 GPa. A shear thickness vibration's k² is up to 1.8%, with the normal along (x, y, z) = (0.00, 0.57, 0.82). Its motion is along (x, y, z) = (0.00, 0.73, −0.68), with an e of 0.10 C/m² in size and a stiffness at zero field of 7.5 GPa. The static permittivity along that normal is 9.0.", "In a film that its substrate holds in the plane, the transverse coefficient e₃₁,f, which is the charge on its faces for a stretch in the plane, is up to 0.19 C/m² in size, with the film's normal along c. With that normal, e₃₁,f is −0.19 C/m² for a stretch along (x, y, z) = (0.00, 1.00, 0.00), against −0.05 for one across that. Of the −0.19, +0.43 comes from the electrons with the atoms held, and −0.62 from the atoms' shifts, to which the vibration at 344 cm⁻¹ (91% S, by kinetic energy) gives −0.44. The harvesting figure e₃₁,f²/ε is up to 0.45 GPa, with the normal along c, where the film's relative permittivity is 8.9.", "In size, the largest longitudinal d is 9.9 pC/N, along c. The largest voltage coefficient g of a plate with electrodes on its faces, which is d over the free crystal's permittivity, both along its normal, is 124 mV m/N, along c. The largest shear coefficient of any cut is 14.6 pC/N in size, with the field along (x, y, z) = (0.00, 0.56, 0.83), and the shear in a plane that contains the field. The hydrostatic coefficient, which is the polarisation that an equal pressure on all sides gives, is 1.5 pC/N in size. For a field along the polar axis, in whichever sense gives the larger result, the least of the three principal strain coefficients is −8.2 pC/N.", "The remaining notes are on the crystal's structure and ground state.", "The crystal's relaxation moved far from the starting structure.", "Learned potentials relaxed some other structures of this formula and put them higher, and DFT didn't calculate them, so one may still be lower."]}, "run_times": {"this_property": ["r²SCAN+rVV10 finite-difference Γ-point phonons with their ground state (12 atoms, 105 k-points): 3.9 min on 16 vCPUs (Intel Xeon).", "r²SCAN DFPT permittivity and Born charges with their ground state (12 atoms, 105 k-points, further k-points of its own for the field's response): 70 s on 16 vCPUs (Intel Xeon).", "r²SCAN+rVV10 single point with Berry-phase polarisation (12 atoms, 150 k-points): 45 s on 4 vCPUs (Intel Xeon).", "r²SCAN+rVV10 single point with Berry-phase polarisation, 6 runs (12 atoms, 150 k-points): 17 to 27 s each on 16 vCPUs (Intel Xeon), summing to 2.0 min.", "Together these used 1.9 vCPU-hours."]}}